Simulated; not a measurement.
{"formula": "PaSnN", "space_group": "P4/nmm", "property": "plasma frequency and Fermi velocity", "method": {"name": "r²SCAN", "program": "The DFT code and BoltzTraP2 26.3.1", "known_error": "In our tests on 28 metals, its plasma frequencies missed the measured ones by 13% in the median and were mostly too high, most of all in the magnets Fe and FeSn, at 1.7 and 2.6 times the measured."}, "notes": ["BoltzTraP2 interpolated the bands from 1014 irreducible k-points. The sums over the Fermi surface are at 300 K, without spin–orbit coupling. The plasma frequency is Drude's, unscreened. All electrons are taken to have one mean free path λ, which isn't calculated. Correlations that make electrons heavier are left out.", "In reality an actinide's 5f bands are much changed by spin–orbit coupling and by correlation, which are left out, so these figures are only a rough guide wherever those bands reach the Fermi level.", "These are the figures of the magnetic order that is given, and can change much with that order.", "The remaining notes are on the crystal's structure and ground state.", "Few compounds of Pa have been made, so a missing competing phase is likelier than usual.", "A partly filled 5f shell has several states in r²SCAN, and a calculation can end in one that is up to 0.1 eV per atom above the lowest, with another gap and another ranking of the magnetic orders. In our tests, r²SCAN's volumes for metals with moments on uranium, plutonium or americium ran from 6% too small to 15% too large.", "The ground state's moments on protactinium are the spins alone, without the orbital moments that spin–orbit coupling brings. The real moments on protactinium, and their order, may be quite different, and in many such metals they vanish.", "DFT can miss strong correlation in the 5f bands of protactinium, so the real states at the Fermi level may be quite different.", "r²SCAN can give a metal moments that are too large, or that the real one lacks, and can choose the wrong order."], "structure": {"origin_choice": 2, "cell": {"a": 3.955, "c": 7.805}, "sites": [["Pa", "2c", 0.25, 0.25, 0.1476], ["Sn", "2c", 0.25, 0.25, 0.5829], ["N", "2a", 0.75, 0.25, 0]], "relaxed_in": "r²SCAN", "starting_structure": "a guess, made by putting other elements into another crystal's structure, and relaxing or resizing it with learned potentials"}, "values": {"plasma_frequency_eV": 3.1, "rms_fermi_velocity_1e5_m_per_s": 3.15, "resistivity_times_mean_free_path_1e-16_ohm_m2": 20.6, "lowest_plasma_frequency_eV": 0.72, "highest_plasma_frequency_eV": 3.76, "resistivity_times_mean_free_path_along_best_axis_1e-16_ohm_m2": 14.4, "resistivity_times_mean_free_path_along_worst_axis_1e-16_ohm_m2": 145, "spin_polarisation_of_current_percent": -24}, "ground_state": {"method": "r²SCAN", "program": "dft", "energy_above_hull_meV_per_atom": 3, "magnetic_order": "ferromagnetic"}, "notes_on_the_results": {"notes": ["The plasma frequency is 3.76 eV in the ab plane and 0.72 along c, with a root mean square of 3.10.", "The resistivity times λ is 14.4 × 10⁻¹⁶ Ω m² in the ab plane and 145 along c, with a harmonic mean of 20.6.", "The mean plasma frequency is 1.91 eV for the majority spin and 2.44 eV for the minority spin, which add in squares. In these sums the two spins have 0.67 and 0.09 states per eV and atom, with root-mean-square velocities of 2.07 and 7.35 × 10⁵ m/s. With one relaxation time, the current's spin polarisation is 24%, in favour of the minority spin."]}, "run_times": {"this_property": ["r²SCAN single point with band energies, 7 runs (6 atoms, 784 k-points, spin-polarised): from 13 s (bands at 72 k-points) to 40 s (bands at 1,014 k-points) on 16 vCPUs (Intel Xeon), summing to 2.5 min.", "BoltzTraP2, band interpolation and Boltzmann transport, 4 runs (6 atoms, 10 bands): from 8 s (168 irreducible k-points) to 20 s (1,014 irreducible k-points) on 4 vCPUs (AMD EPYC), summing to 48 s.", "Together these used 44 vCPU-minutes."]}}